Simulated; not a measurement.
{"formula": "YNi2Ga3", "space_group": "P6/mmm", "property": "relaxed structure and formation energy", "method": {"name": "r²SCAN", "program": "dft", "known_error": "On alloys and other crystals with few anions or none in our tests, it missed measured formation enthalpies by 0.05 eV per atom and volumes by 1.5% on average. Its competing phases and elements may have used any of our builds. Put on one zero, their energies agreed within 0.13 meV per atom in nine of ten, but about one magnetic run in fifty ended in another state."}, "notes": ["A learned potential took the relaxation's first steps, and DFT finished it. No distortion of lower symmetry was looked for, except any that an order of spins or orbitals brings, so the crystal may be unstable against one.", "The hull is built from a list of measured and predicted phases of these elements, in the same method. Most of those were relaxed by a learned potential and then loosely by DFT, which in a few left the potential's cell as it was.", "In our tests the cohesive energies of 22 transition metals missed by 0.4 eV per atom on average, and a compound carries its elements' errors in proportion.", "The states at the Fermi level are averaged over about 0.1 eV.", "The formation energy is relative to hcp Y (ferromagnetic in r²SCAN, unlike the real metal; the moments lower that metal by about 40 meV per Y atom), ferromagnetic fcc Ni and α-Ga."], "values": {"formation_energy_eV_per_atom": -0.601, "energy_above_hull_meV_per_atom": 6, "cohesive_energy_eV_per_atom": 4.26, "band_gap_eV": 0.0, "states_at_fermi_level_per_eV_per_atom": 0.43, "unenhanced_sommerfeld_coefficient_mJ_per_K2_per_mol_of_atoms": 1.0, "density_g_per_cm3": 7.48, "volume_Å3_per_atom": 15.36, "magnetic_order": "none", "dimensions_of_bonding": 3, "is_polar": false, "nearest_neighbours_Å": {"Ni–Ga": 2.48, "Y–Ni": 2.99}, "neighbours": {"Y": "6 Ni at 2.99 Å and 12 Ga at 3.26 Å", "Ni": "6 Ga at 2.48 Å, 3 Y at 2.99 Å and 3 Ni at 2.99 Å", "Ga": "4 Ni at 2.48 Å, 4 Ga at 2.59 Å and 4 Y at 3.26 Å [icosahedron]"}, "shortest_distances_of_other_pairs_Å": {"Y–Y": 3.97}, "lowest_mixture_of_other_formulas": [{"formula": "Y2Ni3Ga5", "space_group": "Ibam", "share_of_atoms": 0.833, "formation_energy_eV_per_atom": -0.649, "structure_is_from": "Alexandria"}, {"formula": "NiGa", "space_group": "P6/mmm", "share_of_atoms": 0.167, "formation_energy_eV_per_atom": -0.402, "structure_is_by_analogy": true}], "energy_above_that_mixture_meV_per_atom": 6}, "structure": {"cell": {"a": 5.181, "c": 3.966}, "sites": [["Y", "1a", 0, 0, 0], ["Ni", "2c", "1/3", "2/3", 0], ["Ga", "3g", 0.5, 0, 0.5]], "relaxed_in": "r²SCAN", "before_relaxation": {"source": "a calculated one from the Alexandria database", "space_group": "P6/mmm", "cell": {"a": 5.256, "c": 3.979}, "sites": [["Y", "1a", 0, 0, 0], ["Ni", "2c", "1/3", "2/3", 0], ["Ga", "3g", 0.5, 0, 0.5]]}}, "notes_on_the_results": {"notes": ["The NiGa in the mixture lies 41 meV per atom below a measured form, which is in space group Pm-3m (COD 1523760).", "Another structure of this formula, one from OQMD in space group P6/mmm too, lies 2 meV per atom above the crystal, which counts as a tie, and has nearly the same volume.", "No lower state came from starting with parallel or opposed spins."]}, "run_times": {"relaxation_and_ground_state": ["The learned potential PET-OMat, first guess at the structure, which DFT may not use (6 atoms): 10 s on 4 vCPUs (AMD EPYC).", "r²SCAN single point, 13 runs: from 3 s (6 atoms, 490 k-points, light settings) to 34 s (12 atoms, 216 k-points, spin-polarised, light settings) on 4 vCPUs (AMD EPYC), summing to 2.5 min.", "r²SCAN single point (12 atoms, 240 k-points, spin-polarised, light settings): 13 s on 16 vCPUs (AMD EPYC).", "r²SCAN relaxation (6 atoms, 490 k-points, 5 steps): 13 s on 4 vCPUs (AMD EPYC).", "r²SCAN relaxation (6 atoms, 1,300 k-points, 4 steps): 8 s on 16 vCPUs (AMD EPYC).", "r²SCAN single point with band energies (6 atoms, 640 k-points, bands at 213 k-points): 11 s on 4 vCPUs (AMD EPYC).", "Together these used 18 vCPU-minutes."]}}